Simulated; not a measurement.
{"material": "amorphous Al₀.₉Ge₀.₁O₁.₅₅ on GaN", "family": "amorphous insulators on GaN and silicon carbide", "design": {"channel": "GaN", "host": "Al", "guest": "Ge", "share": 0.1, "nitrogen": 0}, "what": "one periodic stack of amorphous Al₀.₉Ge₀.₁O₁.₅₅ and GaN(0001), with two interfaces", "formula": "Al46Ga120Ge5H18N120O88", "method": "Quenched from the melt with the learned potential PET-MAD, and partly relaxed in r²SCAN with the channel's inner planes held. The barriers use this stack's line-up, HSE06 edges for the channel, and dielectric-dependent PBE0 edges for the vibrating glass. The channel is two mirrored halves, whose backs are capped with hydrogen and face each other across a gap.", "check_against_measurements": {"summary": "Barriers for holes were compared with 18 photoemission values from three groups, mostly of simple oxides on GaN. A change of insulator within one group's values was 0.63 eV off, against 1.03 eV for predicting no change, but among the metal oxides alone it was hardly better than predicting no change. Barriers for electrons failed the same check (1.6 eV off, no better than no change), and oxynitrides, the interface's own dipole and the other properties are unchecked.", "properties": {"barrier for holes": {"bar": "missed, with an error in a change of 0.63 eV, where 0.5 was allowed and predicting no change gives 1.03", "least_change_taken_as_resolved": "0.65 eV"}}, "failed": {"barrier for electrons": "an error in a change of 1.63 eV, against a bar of 0.50 and 1.60 for predicting no change"}}, "known_limit": "Against 12 measured cases on GaN and SiC, ten of this method's conduction edges were within about 0.8 eV, as often high as low. MgO's was about 3 eV too low, and that of an oxide of Al and Ti 1.5 eV too high. So a change in the barrier for electrons between insulators was no better than predicting none.", "caveats": ["By our own rule, a cell is partly crystallised if its cations' strongest Bragg peak is over half a perfect crystal's. Glassy ones have 0.15 to 0.4 of it, and some lie between.", "The hybrid's gaps of these glasses can miss those of real films by about 2 eV either way. Silica's is 9.9 eV against a measured 8.9 (Afanas'ev and Stesmans, 2000), and MgO's barriers on GaN are 2.3 eV for holes and 0.1 for electrons, against a measured 1.2 and 2.8 (Supardan and colleagues, 2019)."], "against_photoemission": "This very pair wasn't compared. In the check's Al₂O₃ on GaN, the insulator's conduction edge over the channel's valence edge is 0.13 eV above the median of 3 series of measurements (whose values span 0.8 eV), and the barrier for holes is within 0.1 eV of the median of 2 series of measurements (whose values span 0.8 eV). This design may miss by another amount.", "quench_ps": 13.8, "partly_crystallised": false, "strongest_bragg_peak_of_the_cations": 0.192, "barriers_ev": {"electrons": 2.944, "holes": 0.911}, "r2scan_gap_at_one_k_point_ev": 1.679, "largest_force_left_ev_angstrom": 0.054, "structure_from_learned_potential": {"lattice_angstrom": [[9.567, 5.524, 0.0], [-9.567, 5.524, 0.0], [0.0, 0.0, 46.741]], "sites_fractional": [["Ga", 0.0044, 0.5, 0.6002], ["Ga", 0.1696, 0.8345, 0.5999], ["Ga", 0.0023, 0.0032, 0.5986], ["Ga", 0.1661, 0.3317, 0.6012], ["Ga", 0.3397, 0.6686, 0.6023], ["Ga", 0.3334, 0.1711, 0.5991], ["Ga", 0.511, 0.5063, 0.6028], ["Ga", 0.674, 0.8374, 0.5995], ["Ga", 0.5037, 0.9974, 0.5954], ["Ga", 0.6579, 0.322, 0.6037], ["Ga", 0.839, 0.6661, 0.5985], ["Ga", 0.8327, 0.1675, 0.5959], ["N", 0.1722, 0.6679, 0.5871], ["N", 0.334, 0.0013, 0.5865], ["N", 0.1671, 0.1698, 0.5852], ["N", 0.3382, 0.5004, 0.5896], ["N", 0.5038, 0.827, 0.5855], ["N", 0.5042, 0.3387, 0.5875], ["N", 0.6735, 0.6699, 0.5865], ["N", 0.8353, 0.0003, 0.5846], ["N", 0.6657, 0.1689, 0.5843], ["N", 0.8311, 0.4926, 0.5886], ["N", 0.0045, 0.8349, 0.5864], ["N", 0.0035, 0.336, 0.5861], ["Ga", 0.168, 0.6669, 0.545], ["Ga", 0.3326, 0.0003, 0.5444], ["Ga", 0.1667, 0.1676, 0.5442], ["Ga", 0.3344, 0.5001, 0.546], ["Ga", 0.5003, 0.8311, 0.544], ["Ga", 0.5015, 0.3348, 0.5454], ["Ga", 0.667, 0.6669, 0.5447], ["Ga", 0.8332, 0.9992, 0.5436], ["Ga", 0.6666, 0.1683, 0.5435], ["Ga", 0.8322, 0.4975, 0.5455], ["Ga", 0.0008, 0.8338, 0.5444], ["Ga", 0.0013, 0.3342, 0.5444], ["N", 0.0, 0.5, 0.531], ["N", 0.1667, 0.8333, 0.531], ["N", 0.0, 0.0, 0.531], ["N", 0.1667, 0.3333, 0.531], ["N", 0.3333, 0.6667, 0.531], ["N", 0.3333, 0.1667, 0.531], ["N", 0.5, 0.5, 0.531], ["N", 0.6667, 0.8333, 0.531], ["N", 0.5, 0.0, 0.531], ["N", 0.6667, 0.3333, 0.531], ["N", 0.8333, 0.6667, 0.531], ["N", 0.8333, 0.1667, 0.531], ["Ga", 0.0, 0.5, 0.4891], ["Ga", 0.1667, 0.8333, 0.4891], ["Ga", 0.0, 0.0, 0.4891], ["Ga", 0.1667, 0.3333, 0.4891], ["Ga", 0.3333, 0.6667, 0.4891], ["Ga", 0.3333, 0.1667, 0.4891], ["Ga", 0.5, 0.5, 0.4891], ["Ga", 0.6667, 0.8333, 0.4891], ["Ga", 0.5, 0.0, 0.4891], ["Ga", 0.6667, 0.3333, 0.4891], ["Ga", 0.8333, 0.6667, 0.4891], ["Ga", 0.8333, 0.1667, 0.4891], ["N", 0.1667, 0.6667, 0.4754], ["N", 0.3333, 1.0, 0.4754], ["N", 0.1667, 0.1667, 0.4754], ["N", 0.3333, 0.5, 0.4754], ["N", 0.5, 0.8333, 0.4754], ["N", 0.5, 0.3333, 0.4754], ["N", 0.6667, 0.6667, 0.4754], ["N", 0.8333, 1.0, 0.4754], ["N", 0.6667, 0.1667, 0.4754], ["N", 0.8333, 0.5, 0.4754], ["N", 0.0, 0.8333, 0.4754], ["N", 1.0, 0.3333, 0.4754], ["Ga", 0.1667, 0.6667, 0.4336], ["Ga", 0.3333, 1.0, 0.4336], ["Ga", 0.1667, 0.1667, 0.4336], ["Ga", 0.3333, 0.5, 0.4336], ["Ga", 0.5, 0.8333, 0.4336], ["Ga", 0.5, 0.3333, 0.4336], ["Ga", 0.6667, 0.6667, 0.4336], ["Ga", 0.8333, 1.0, 0.4336], ["Ga", 0.6667, 0.1667, 0.4336], ["Ga", 0.8333, 0.5, 0.4336], ["Ga", 0.0, 0.8333, 0.4336], ["Ga", 1.0, 0.3333, 0.4336], ["N", 0.0, 0.5, 0.4199], ["N", 0.1667, 0.8333, 0.4199], ["N", 0.0, 0.0, 0.4199], ["N", 0.1667, 0.3333, 0.4199], ["N", 0.3333, 0.6667, 0.4199], ["N", 0.3333, 0.1667, 0.4199], ["N", 0.5, 0.5, 0.4199], ["N", 0.6667, 0.8333, 0.4199], ["N", 0.5, 0.0, 0.4199], ["N", 0.6667, 0.3333, 0.4199], ["N", 0.8333, 0.6667, 0.4199], ["N", 0.8333, 0.1667, 0.4199], ["Ga", 0.0, 0.5, 0.378], ["Ga", 0.1667, 0.8333, 0.378], ["Ga", 0.0, 0.0, 0.378], ["Ga", 0.1667, 0.3333, 0.378], ["Ga", 0.3333, 0.6667, 0.378], ["Ga", 0.3333, 0.1667, 0.378], ["Ga", 0.5, 0.5, 0.378], ["Ga", 0.6667, 0.8333, 0.378], ["Ga", 0.5, 0.0, 0.378], ["Ga", 0.6667, 0.3333, 0.378], ["Ga", 0.8333, 0.6667, 0.378], ["Ga", 0.8333, 0.1667, 0.378], ["N", 0.1667, 0.6667, 0.3643], ["N", 0.3333, 1.0, 0.3643], ["N", 0.1667, 0.1667, 0.3643], ["N", 0.3333, 0.5, 0.3643], ["N", 0.5, 0.8333, 0.3643], ["N", 0.5, 0.3333, 0.3643], ["N", 0.6667, 0.6667, 0.3643], ["N", 0.8333, 1.0, 0.3643], ["N", 0.6667, 0.1667, 0.3643], ["N", 0.8333, 0.5, 0.3643], ["N", 0.0, 0.8333, 0.3643], ["N", 1.0, 0.3333, 0.3643], ["H", 0.3333, 1.0, 0.3425], ["H", 0.1667, 0.1667, 0.3425], ["H", 0.3333, 0.5, 0.3425], ["H", 0.5, 0.8333, 0.3425], ["H", 0.6667, 0.6667, 0.3425], ["H", 0.6667, 0.1667, 0.3425], ["H", 0.8333, 0.5, 0.3425], ["H", 0.0, 0.8333, 0.3425], ["H", 1.0, 0.3333, 0.3425], ["Ga", 0.0025, 0.5012, 0.0002], ["Ga", 0.1618, 0.832, 0.9998], ["Ga", 0.0024, 0.0002, 0.0017], ["Ga", 0.1613, 0.3337, 0.9996], ["Ga", 0.3361, 0.6744, 0.9987], ["Ga", 0.3282, 0.17, 0.0012], ["Ga", 0.5017, 0.5041, 0.001], ["Ga", 0.6651, 0.8345, 0.0011], ["Ga", 0.5007, 0.9998, 0.0014], ["Ga", 0.6605, 0.329, 0.0006], ["Ga", 0.8285, 0.6686, 0.9997], ["Ga", 0.8294, 0.1702, 0.9995], ["N", 0.1688, 0.6704, 0.0137], ["N", 0.3297, 0.0008, 0.0121], ["N", 0.1639, 0.1699, 0.0151], ["N", 0.3313, 0.5031, 0.0115], ["N", 0.4984, 0.8327, 0.015], ["N", 0.4975, 0.3351, 0.0146], ["N", 0.6658, 0.6683, 0.015], ["N", 0.8343, 0.0035, 0.0124], ["N", 0.6654, 0.168, 0.0151], ["N", 0.8311, 0.5001, 0.0115], ["N", 0.997, 0.8301, 0.0146], ["N", 0.9966, 0.3334, 0.0142], ["Ga", 0.1676, 0.6674, 0.0554], ["Ga", 0.3328, 0.9999, 0.0551], ["Ga", 0.1665, 0.1675, 0.0561], ["Ga", 0.3329, 0.5006, 0.0547], ["Ga", 0.4994, 0.8326, 0.0561], ["Ga", 0.4999, 0.3336, 0.0559], ["Ga", 0.6669, 0.6669, 0.0561], ["Ga", 0.8335, 0.0009, 0.0552], ["Ga", 0.6671, 0.167, 0.0561], ["Ga", 0.8332, 0.5001, 0.0548], ["Ga", 0.9997, 0.8325, 0.0559], ["Ga", 0.9995, 0.333, 0.0556], ["N", 0.0, 0.5, 0.0693], ["N", 0.1667, 0.8333, 0.0693], ["N", 0.0, 0.0, 0.0693], ["N", 0.1667, 0.3333, 0.0693], ["N", 0.3333, 0.6667, 0.0693], ["N", 0.3333, 0.1667, 0.0693], ["N", 0.5, 0.5, 0.0693], ["N", 0.6667, 0.8333, 0.0693], ["N", 0.5, 0.0, 0.0693], ["N", 0.6667, 0.3333, 0.0693], ["N", 0.8333, 0.6667, 0.0693], ["N", 0.8333, 0.1667, 0.0693], ["Ga", 0.0, 0.5, 0.1111], ["Ga", 0.1667, 0.8333, 0.1111], ["Ga", 0.0, 0.0, 0.1111], ["Ga", 0.1667, 0.3333, 0.1111], ["Ga", 0.3333, 0.6667, 0.1111], ["Ga", 0.3333, 0.1667, 0.1111], ["Ga", 0.5, 0.5, 0.1111], ["Ga", 0.6667, 0.8333, 0.1111], ["Ga", 0.5, 0.0, 0.1111], ["Ga", 0.6667, 0.3333, 0.1111], ["Ga", 0.8333, 0.6667, 0.1111], ["Ga", 0.8333, 0.1667, 0.1111], ["N", 0.1667, 0.6667, 0.1248], ["N", 0.3333, 1.0, 0.1248], ["N", 0.1667, 0.1667, 0.1248], ["N", 0.3333, 0.5, 0.1248], ["N", 0.5, 0.8333, 0.1248], ["N", 0.5, 0.3333, 0.1248], ["N", 0.6667, 0.6667, 0.1248], ["N", 0.8333, 1.0, 0.1248], ["N", 0.6667, 0.1667, 0.1248], ["N", 0.8333, 0.5, 0.1248], ["N", 0.0, 0.8333, 0.1248], ["N", 1.0, 0.3333, 0.1248], ["Ga", 0.1667, 0.6667, 0.1667], ["Ga", 0.3333, 1.0, 0.1667], ["Ga", 0.1667, 0.1667, 0.1667], ["Ga", 0.3333, 0.5, 0.1667], ["Ga", 0.5, 0.8333, 0.1667], ["Ga", 0.5, 0.3333, 0.1667], ["Ga", 0.6667, 0.6667, 0.1667], ["Ga", 0.8333, 1.0, 0.1667], ["Ga", 0.6667, 0.1667, 0.1667], ["Ga", 0.8333, 0.5, 0.1667], ["Ga", 0.0, 0.8333, 0.1667], ["Ga", 1.0, 0.3333, 0.1667], ["N", 0.0, 0.5, 0.1804], ["N", 0.1667, 0.8333, 0.1804], ["N", 0.0, 0.0, 0.1804], ["N", 0.1667, 0.3333, 0.1804], ["N", 0.3333, 0.6667, 0.1804], ["N", 0.3333, 0.1667, 0.1804], ["N", 0.5, 0.5, 0.1804], ["N", 0.6667, 0.8333, 0.1804], ["N", 0.5, 0.0, 0.1804], ["N", 0.6667, 0.3333, 0.1804], ["N", 0.8333, 0.6667, 0.1804], ["N", 0.8333, 0.1667, 0.1804], ["Ga", 0.0, 0.5, 0.2223], ["Ga", 0.1667, 0.8333, 0.2223], ["Ga", 0.0, 0.0, 0.2223], ["Ga", 0.1667, 0.3333, 0.2223], ["Ga", 0.3333, 0.6667, 0.2223], ["Ga", 0.3333, 0.1667, 0.2223], ["Ga", 0.5, 0.5, 0.2223], ["Ga", 0.6667, 0.8333, 0.2223], ["Ga", 0.5, 0.0, 0.2223], ["Ga", 0.6667, 0.3333, 0.2223], ["Ga", 0.8333, 0.6667, 0.2223], ["Ga", 0.8333, 0.1667, 0.2223], ["N", 0.1667, 0.6667, 0.236], ["N", 0.3333, 1.0, 0.236], ["N", 0.1667, 0.1667, 0.236], ["N", 0.3333, 0.5, 0.236], ["N", 0.5, 0.8333, 0.236], ["N", 0.5, 0.3333, 0.236], ["N", 0.6667, 0.6667, 0.236], ["N", 0.8333, 1.0, 0.236], ["N", 0.6667, 0.1667, 0.236], ["N", 0.8333, 0.5, 0.236], ["N", 0.0, 0.8333, 0.236], ["N", 1.0, 0.3333, 0.236], ["H", 0.3333, 1.0, 0.2578], ["H", 0.1667, 0.1667, 0.2578], ["H", 0.3333, 0.5, 0.2578], ["H", 0.5, 0.8333, 0.2578], ["H", 0.6667, 0.6667, 0.2578], ["H", 0.6667, 0.1667, 0.2578], ["H", 0.8333, 0.5, 0.2578], ["H", 0.0, 0.8333, 0.2578], ["H", 1.0, 0.3333, 0.2578], ["O", 0.2991, 0.2746, 0.8577], ["O", 0.0283, 0.5029, 0.7417], ["Al", 0.5345, 0.8474, 0.9394], ["O", 0.2919, 0.4728, 0.8238], ["Al", 0.6147, 0.6661, 0.8844], ["Al", 0.1831, 0.9154, 0.8178], ["O", 0.5725, 0.7725, 0.7554], ["O", 0.7762, 0.7365, 0.69], ["O", 0.5604, 0.7221, 0.916], ["O", 0.7151, 0.4465, 0.8648], ["Al", 0.6672, 0.7887, 0.7222], ["Al", 0.6554, 0.6665, 0.9417], ["Al", 0.4059, 0.96, 0.7088], ["O", 0.9848, 0.0609, 0.7844], ["O", 0.5382, 0.5049, 0.9616], ["Al", 0.3491, 0.8705, 0.6536], ["O", 0.0585, 0.2567, 0.8287], ["Al", 0.9745, 0.266, 0.9384], ["Al", 0.4302, 0.867, 0.8396], ["Al", 0.635, 0.6724, 0.7748], ["O", 0.5649, 0.0176, 0.8559], ["Al", 0.9903, 0.8298, 0.9452], ["O", 0.1214, 0.786, 0.9589], ["Al", 0.4181, 0.1999, 0.6665], ["Al", 0.7702, 0.1571, 0.8069], ["Al", 0.8456, 0.6688, 0.7178], ["O", 0.4802, 0.3344, 0.9118], ["Al", 0.1811, 0.5984, 0.7652], ["O", 0.565, 0.5495, 0.6417], ["O", 0.3418, 0.7184, 0.8588], ["O", 0.1896, 0.9497, 0.7807], ["O", 0.0798, 0.7591, 0.833], ["Ge", 0.9993, 0.585, 0.826], ["Al", 0.013, 0.0242, 0.8993], ["O", 0.968, 0.8599, 0.9106], ["O", 0.564, 0.255, 0.7552], ["O", 0.1968, 0.437, 0.8786], ["O", 0.0264, 0.52, 0.6405], ["Al", 0.3521, 0.2158, 0.8875], ["O", 0.4005, 0.3599, 0.7372], ["O", 0.2966, 0.0127, 0.7232], ["O", 0.8258, 0.7073, 0.9606], ["O", 0.7967, 0.1421, 0.6339], ["Al", 0.5742, 0.0958, 0.8887], ["O", 0.5004, 0.5154, 0.7883], ["O", 0.9332, 0.3478, 0.6878], ["Al", 0.1388, 0.2727, 0.8622], ["Al", 0.6326, 0.1496, 0.7504], ["Al", 0.9072, 0.4611, 0.7112], ["O", 0.6057, 0.255, 0.6417], ["Ge", 0.3711, 0.6622, 0.6805], ["O", 0.3318, 0.7982, 0.6895], ["O", 0.9659, 0.6226, 0.6908], ["O", 0.6397, 0.804, 0.9628], ["Al", 0.3381, 0.5627, 0.8567], ["Al", 0.15, 0.157, 0.9451], ["O", 0.5202, 0.829, 0.8117], ["Al", 0.9812, 0.0715, 0.8263], ["O", 0.3101, 0.1883, 0.6368], ["Al", 0.8657, 0.1634, 0.7051], ["O", 0.9933, 0.7959, 0.7343], ["O", 0.1481, 0.0934, 0.7439], ["O", 0.9649, 0.3555, 0.9101], ["O", 0.4296, 0.042, 0.6738], ["Al", 0.9669, 0.0594, 0.7468], ["O", 0.801, 0.0299, 0.8244], ["O", 0.1099, 0.5592, 0.8009], ["O", 0.5337, 0.7138, 0.6939], ["O", 0.4439, 0.1358, 0.8744], ["O", 0.2238, 0.5057, 0.6858], ["Al", 0.0094, 0.6638, 0.6555], ["O", 0.9955, 0.0282, 0.6369], ["O", 0.0035, 0.222, 0.7333], ["O", 0.7409, 0.7708, 0.8027], ["O", 0.1256, 0.2945, 0.961], ["O", 0.4946, 0.2766, 0.6992], ["O", 0.0034, 0.4883, 0.8544], ["O", 0.6427, 0.0566, 0.7803], ["O", 0.6072, 0.2824, 0.9621], ["O", 0.1202, 0.0314, 0.8237], ["Al", 0.8387, 0.0308, 0.655], ["O", 0.8191, 0.2022, 0.9601], ["O", 0.6872, 0.5878, 0.9095], ["Al", 0.4866, 0.3339, 0.949], ["O", 0.2061, 0.4456, 0.769], ["O", 0.1715, 0.8149, 0.641], ["O", 0.8133, 0.9653, 0.7259], ["O", 0.2867, 0.2692, 0.7936], ["O", 0.006, 0.0918, 0.8666], ["O", 0.0603, 0.9923, 0.9646], ["O", 0.3219, 0.2137, 0.9625], ["Al", 0.1493, 0.9248, 0.7447], ["Ge", 0.1663, 0.6584, 0.9445], ["Al", 0.5012, 0.1406, 0.8372], ["O", 0.5389, 0.9966, 0.964], ["O", 0.3428, 0.7183, 0.9576], ["Al", 0.0755, 0.4143, 0.6638], ["O", 0.3181, 0.7655, 0.7629], ["O", 0.7958, 0.2486, 0.7325], ["O", 0.245, 0.1726, 0.6851], ["Al", 0.9591, 0.3255, 0.7534], ["O", 0.8383, 0.5205, 0.8095], ["O", 0.5276, 0.9837, 0.7341], ["Al", 0.699, 0.3994, 0.8297], ["O", 0.2021, 0.1321, 0.9093], ["O", 0.1366, 0.3221, 0.641], ["O", 0.3543, 0.7038, 0.6425], ["O", 0.7022, 0.8135, 0.862], ["Ge", 0.7155, 0.6925, 0.6554], ["O", 0.5115, 0.3075, 0.8253], ["O", 0.5079, 0.9691, 0.6336], ["Al", 0.1295, 0.1668, 0.6589], ["Al", 0.3484, 0.407, 0.7689], ["Al", 0.6611, 0.4149, 0.8988], ["Al", 0.3994, 0.3837, 0.8255], ["Al", 0.3087, 0.1885, 0.7197], ["O", 0.0517, 0.5042, 0.9625], ["O", 0.7059, 0.663, 0.7407], ["O", 0.7137, 0.0609, 0.6811], ["Al", 0.638, 0.1166, 0.6538], ["O", 0.8619, 0.6764, 0.6392], ["O", 0.9737, 0.1321, 0.6798], ["O", 0.4888, 0.5476, 0.8601], ["O", 0.3621, 0.9734, 0.8246], ["O", 0.6675, 0.2537, 0.9099], ["Al", 0.1615, 0.0969, 0.7866], ["O", 0.1526, 0.6489, 0.9084], ["O", 0.9825, 0.1174, 0.9262], ["Ge", 0.6794, 0.8451, 0.8269], ["O", 0.7596, 0.4799, 0.7206], ["O", 0.925, 0.2905, 0.7894], ["O", 0.6855, 0.2317, 0.8253], ["Al", 0.0717, 0.4906, 0.8882], ["Al", 0.1233, 0.4017, 0.806], ["Al", 0.6515, 0.1553, 0.9433], ["O", 0.5893, 0.9985, 0.9163], ["Al", 0.5779, 0.3743, 0.7301], ["Al", 0.5025, 0.8731, 0.7688], ["O", 0.722, 0.847, 0.6401]]}, "structure_after_r2scan": {"lattice_angstrom": [[9.567, 5.524, 0.0], [-9.567, 5.524, 0.0], [0.0, 0.0, 46.741]], "sites_fractional": [["Ga", 0.0048, 0.4994, 0.6005], ["Ga", 0.1693, 0.8332, 0.6002], ["Ga", 0.0027, 0.0024, 0.599], ["Ga", 0.1665, 0.3312, 0.6016], ["Ga", 0.34, 0.6682, 0.6024], ["Ga", 0.3341, 0.1709, 0.5997], ["Ga", 0.5112, 0.5054, 0.6029], ["Ga", 0.6744, 0.8366, 0.5998], ["Ga", 0.5046, 0.9975, 0.5961], ["Ga", 0.6597, 0.3218, 0.6038], ["Ga", 0.8389, 0.6654, 0.5988], ["Ga", 0.8336, 0.1665, 0.596], ["N", 0.1727, 0.6674, 0.587], ["N", 0.3344, 0.0009, 0.5868], ["N", 0.1678, 0.1694, 0.5854], ["N", 0.3385, 0.5001, 0.5896], ["N", 0.5043, 0.8273, 0.5857], ["N", 0.5049, 0.3378, 0.5876], ["N", 0.6738, 0.6694, 0.5865], ["N", 0.8358, 0.9992, 0.5846], ["N", 0.6664, 0.1678, 0.5844], ["N", 0.8323, 0.493, 0.5884], ["N", 0.0047, 0.8341, 0.5865], ["N", 0.004, 0.3356, 0.5862], ["Ga", 0.168, 0.6669, 0.5451], ["Ga", 0.3326, 0.0003, 0.5447], ["Ga", 0.1667, 0.1676, 0.5445], ["Ga", 0.3344, 0.5001, 0.5462], ["Ga", 0.5004, 0.8313, 0.5443], ["Ga", 0.5016, 0.3347, 0.5457], ["Ga", 0.6671, 0.6669, 0.5448], ["Ga", 0.8333, 0.9991, 0.5438], ["Ga", 0.6665, 0.1681, 0.5437], ["Ga", 0.8323, 0.4975, 0.5457], ["Ga", 0.0009, 0.8338, 0.5446], ["Ga", 0.0015, 0.3344, 0.5445], ["N", 0.0, 0.5, 0.531], ["N", 0.1667, 0.8333, 0.531], ["N", 0.0, 0.0, 0.531], ["N", 0.1667, 0.3333, 0.531], ["N", 0.3333, 0.6667, 0.531], ["N", 0.3333, 0.1667, 0.531], ["N", 0.5, 0.5, 0.531], ["N", 0.6667, 0.8333, 0.531], ["N", 0.5, 0.0, 0.531], ["N", 0.6667, 0.3333, 0.531], ["N", 0.8333, 0.6667, 0.531], ["N", 0.8333, 0.1667, 0.531], ["Ga", 0.0, 0.5, 0.4891], ["Ga", 0.1667, 0.8333, 0.4891], ["Ga", 0.0, 0.0, 0.4891], ["Ga", 0.1667, 0.3333, 0.4891], ["Ga", 0.3333, 0.6667, 0.4891], ["Ga", 0.3333, 0.1667, 0.4891], ["Ga", 0.5, 0.5, 0.4891], ["Ga", 0.6667, 0.8333, 0.4891], ["Ga", 0.5, 0.0, 0.4891], ["Ga", 0.6667, 0.3333, 0.4891], ["Ga", 0.8333, 0.6667, 0.4891], ["Ga", 0.8333, 0.1667, 0.4891], ["N", 0.1667, 0.6667, 0.4754], ["N", 0.3333, 1.0, 0.4754], ["N", 0.1667, 0.1667, 0.4754], ["N", 0.3333, 0.5, 0.4754], ["N", 0.5, 0.8333, 0.4754], ["N", 0.5, 0.3333, 0.4754], ["N", 0.6667, 0.6667, 0.4754], ["N", 0.8333, 1.0, 0.4754], ["N", 0.6667, 0.1667, 0.4754], ["N", 0.8333, 0.5, 0.4754], ["N", 0.0, 0.8333, 0.4754], ["N", 1.0, 0.3333, 0.4754], ["Ga", 0.1667, 0.6667, 0.4336], ["Ga", 0.3333, 1.0, 0.4336], ["Ga", 0.1667, 0.1667, 0.4336], ["Ga", 0.3333, 0.5, 0.4336], ["Ga", 0.5, 0.8333, 0.4336], ["Ga", 0.5, 0.3333, 0.4336], ["Ga", 0.6667, 0.6667, 0.4336], ["Ga", 0.8333, 1.0, 0.4336], ["Ga", 0.6667, 0.1667, 0.4336], ["Ga", 0.8333, 0.5, 0.4336], ["Ga", 0.0, 0.8333, 0.4336], ["Ga", 1.0, 0.3333, 0.4336], ["N", 0.0, 0.5, 0.4199], ["N", 0.1667, 0.8333, 0.4199], ["N", 0.0, 0.0, 0.4199], ["N", 0.1667, 0.3333, 0.4199], ["N", 0.3333, 0.6667, 0.4199], ["N", 0.3333, 0.1667, 0.4199], ["N", 0.5, 0.5, 0.4199], ["N", 0.6667, 0.8333, 0.4199], ["N", 0.5, 0.0, 0.4199], ["N", 0.6667, 0.3333, 0.4199], ["N", 0.8333, 0.6667, 0.4199], ["N", 0.8333, 0.1667, 0.4199], ["Ga", 0.0, 0.5, 0.378], ["Ga", 0.1667, 0.8333, 0.378], ["Ga", 0.0, 0.0, 0.378], ["Ga", 0.1667, 0.3333, 0.378], ["Ga", 0.3333, 0.6667, 0.378], ["Ga", 0.3333, 0.1667, 0.378], ["Ga", 0.5, 0.5, 0.378], ["Ga", 0.6667, 0.8333, 0.378], ["Ga", 0.5, 0.0, 0.378], ["Ga", 0.6667, 0.3333, 0.378], ["Ga", 0.8333, 0.6667, 0.378], ["Ga", 0.8333, 0.1667, 0.378], ["N", 0.1667, 0.6667, 0.3643], ["N", 0.3333, 1.0, 0.3643], ["N", 0.1667, 0.1667, 0.3643], ["N", 0.3333, 0.5, 0.3643], ["N", 0.5, 0.8333, 0.3643], ["N", 0.5, 0.3333, 0.3643], ["N", 0.6667, 0.6667, 0.3643], ["N", 0.8333, 1.0, 0.3643], ["N", 0.6667, 0.1667, 0.3643], ["N", 0.8333, 0.5, 0.3643], ["N", 0.0, 0.8333, 0.3643], ["N", 1.0, 0.3333, 0.3643], ["H", 0.3333, 1.0, 0.3425], ["H", 0.1667, 0.1667, 0.3425], ["H", 0.3333, 0.5, 0.3425], ["H", 0.5, 0.8333, 0.3425], ["H", 0.6667, 0.6667, 0.3425], ["H", 0.6667, 0.1667, 0.3425], ["H", 0.8333, 0.5, 0.3425], ["H", 0.0, 0.8333, 0.3425], ["H", 1.0, 0.3333, 0.3425], ["Ga", 0.0014, 0.5003, 0.0004], ["Ga", 0.1599, 0.8304, 0.9996], ["Ga", 0.0012, 0.9987, 0.0015], ["Ga", 0.1594, 0.3319, 0.9993], ["Ga", 0.3344, 0.6735, 0.9984], ["Ga", 0.3268, 0.1689, 0.0009], ["Ga", 0.5004, 0.503, 0.0008], ["Ga", 0.6633, 0.833, 0.0009], ["Ga", 0.4995, 0.9987, 0.0011], ["Ga", 0.6588, 0.3275, 0.0004], ["Ga", 0.8268, 0.6675, 0.9996], ["Ga", 0.8281, 0.1691, 0.9993], ["N", 0.1679, 0.6698, 0.0139], ["N", 0.3284, 0.9996, 0.012], ["N", 0.1627, 0.1686, 0.0151], ["N", 0.3298, 0.502, 0.0114], ["N", 0.497, 0.8316, 0.015], ["N", 0.4961, 0.3341, 0.0145], ["N", 0.6643, 0.6672, 0.015], ["N", 0.8331, 0.0023, 0.0123], ["N", 0.6642, 0.1669, 0.015], ["N", 0.8297, 0.499, 0.0115], ["N", 0.9958, 0.8289, 0.0146], ["N", 0.9953, 0.3322, 0.0142], ["Ga", 0.1676, 0.6675, 0.0554], ["Ga", 0.3325, 0.9997, 0.0549], ["Ga", 0.1663, 0.1674, 0.056], ["Ga", 0.3326, 0.5005, 0.0545], ["Ga", 0.4992, 0.8325, 0.0559], ["Ga", 0.4997, 0.3335, 0.0558], ["Ga", 0.6667, 0.6668, 0.056], ["Ga", 0.8334, 0.0008, 0.0549], ["Ga", 0.6669, 0.1669, 0.0559], ["Ga", 0.8329, 0.5, 0.0546], ["Ga", 0.9995, 0.8323, 0.0558], ["Ga", 0.9993, 0.3328, 0.0554], ["N", 0.0, 0.5, 0.0693], ["N", 0.1667, 0.8333, 0.0693], ["N", 0.0, 0.0, 0.0693], ["N", 0.1667, 0.3333, 0.0693], ["N", 0.3333, 0.6667, 0.0693], ["N", 0.3333, 0.1667, 0.0693], ["N", 0.5, 0.5, 0.0693], ["N", 0.6667, 0.8333, 0.0693], ["N", 0.5, 0.0, 0.0693], ["N", 0.6667, 0.3333, 0.0693], ["N", 0.8333, 0.6667, 0.0693], ["N", 0.8333, 0.1667, 0.0693], ["Ga", 0.0, 0.5, 0.1111], ["Ga", 0.1667, 0.8333, 0.1111], ["Ga", 0.0, 0.0, 0.1111], ["Ga", 0.1667, 0.3333, 0.1111], ["Ga", 0.3333, 0.6667, 0.1111], ["Ga", 0.3333, 0.1667, 0.1111], ["Ga", 0.5, 0.5, 0.1111], ["Ga", 0.6667, 0.8333, 0.1111], ["Ga", 0.5, 0.0, 0.1111], ["Ga", 0.6667, 0.3333, 0.1111], ["Ga", 0.8333, 0.6667, 0.1111], ["Ga", 0.8333, 0.1667, 0.1111], ["N", 0.1667, 0.6667, 0.1248], ["N", 0.3333, 1.0, 0.1248], ["N", 0.1667, 0.1667, 0.1248], ["N", 0.3333, 0.5, 0.1248], ["N", 0.5, 0.8333, 0.1248], ["N", 0.5, 0.3333, 0.1248], ["N", 0.6667, 0.6667, 0.1248], ["N", 0.8333, 1.0, 0.1248], ["N", 0.6667, 0.1667, 0.1248], ["N", 0.8333, 0.5, 0.1248], ["N", 0.0, 0.8333, 0.1248], ["N", 1.0, 0.3333, 0.1248], ["Ga", 0.1667, 0.6667, 0.1667], ["Ga", 0.3333, 1.0, 0.1667], ["Ga", 0.1667, 0.1667, 0.1667], ["Ga", 0.3333, 0.5, 0.1667], ["Ga", 0.5, 0.8333, 0.1667], ["Ga", 0.5, 0.3333, 0.1667], ["Ga", 0.6667, 0.6667, 0.1667], ["Ga", 0.8333, 1.0, 0.1667], ["Ga", 0.6667, 0.1667, 0.1667], ["Ga", 0.8333, 0.5, 0.1667], ["Ga", 0.0, 0.8333, 0.1667], ["Ga", 1.0, 0.3333, 0.1667], ["N", 0.0, 0.5, 0.1804], ["N", 0.1667, 0.8333, 0.1804], ["N", 0.0, 0.0, 0.1804], ["N", 0.1667, 0.3333, 0.1804], ["N", 0.3333, 0.6667, 0.1804], ["N", 0.3333, 0.1667, 0.1804], ["N", 0.5, 0.5, 0.1804], ["N", 0.6667, 0.8333, 0.1804], ["N", 0.5, 0.0, 0.1804], ["N", 0.6667, 0.3333, 0.1804], ["N", 0.8333, 0.6667, 0.1804], ["N", 0.8333, 0.1667, 0.1804], ["Ga", 0.0, 0.5, 0.2223], ["Ga", 0.1667, 0.8333, 0.2223], ["Ga", 0.0, 0.0, 0.2223], ["Ga", 0.1667, 0.3333, 0.2223], ["Ga", 0.3333, 0.6667, 0.2223], ["Ga", 0.3333, 0.1667, 0.2223], ["Ga", 0.5, 0.5, 0.2223], ["Ga", 0.6667, 0.8333, 0.2223], ["Ga", 0.5, 0.0, 0.2223], ["Ga", 0.6667, 0.3333, 0.2223], ["Ga", 0.8333, 0.6667, 0.2223], ["Ga", 0.8333, 0.1667, 0.2223], ["N", 0.1667, 0.6667, 0.236], ["N", 0.3333, 1.0, 0.236], ["N", 0.1667, 0.1667, 0.236], ["N", 0.3333, 0.5, 0.236], ["N", 0.5, 0.8333, 0.236], ["N", 0.5, 0.3333, 0.236], ["N", 0.6667, 0.6667, 0.236], ["N", 0.8333, 1.0, 0.236], ["N", 0.6667, 0.1667, 0.236], ["N", 0.8333, 0.5, 0.236], ["N", 0.0, 0.8333, 0.236], ["N", 1.0, 0.3333, 0.236], ["H", 0.3333, 1.0, 0.2578], ["H", 0.1667, 0.1667, 0.2578], ["H", 0.3333, 0.5, 0.2578], ["H", 0.5, 0.8333, 0.2578], ["H", 0.6667, 0.6667, 0.2578], ["H", 0.6667, 0.1667, 0.2578], ["H", 0.8333, 0.5, 0.2578], ["H", 0.0, 0.8333, 0.2578], ["H", 1.0, 0.3333, 0.2578], ["O", 0.2939, 0.2715, 0.8576], ["O", 0.0252, 0.5017, 0.7415], ["Al", 0.533, 0.846, 0.9388], ["O", 0.2855, 0.4692, 0.8241], ["Al", 0.6114, 0.6642, 0.884], ["Al", 0.1779, 0.913, 0.8184], ["O", 0.5678, 0.7711, 0.7549], ["O", 0.7759, 0.7356, 0.6901], ["O", 0.5583, 0.721, 0.9158], ["O", 0.7119, 0.4444, 0.8646], ["Al", 0.6649, 0.7869, 0.7222], ["Al", 0.652, 0.664, 0.9413], ["Al", 0.4002, 0.9569, 0.7091], ["O", 0.9786, 0.0583, 0.7845], ["O", 0.5359, 0.5022, 0.9616], ["Al", 0.3475, 0.8693, 0.654], ["O", 0.0525, 0.2545, 0.8287], ["Al", 0.9709, 0.2608, 0.938], ["Al", 0.4257, 0.8648, 0.8394], ["Al", 0.6272, 0.6689, 0.7743], ["O", 0.5613, 0.0148, 0.8557], ["Al", 0.9865, 0.8267, 0.9449], ["O", 0.1171, 0.7825, 0.959], ["Al", 0.4044, 0.1913, 0.6681], ["Al", 0.7662, 0.156, 0.8066], ["Al", 0.8404, 0.6638, 0.7181], ["O", 0.4756, 0.3322, 0.9115], ["Al", 0.1769, 0.5983, 0.7651], ["O", 0.564, 0.5483, 0.6417], ["O", 0.3393, 0.7168, 0.8589], ["O", 0.1834, 0.9451, 0.7813], ["O", 0.0772, 0.7578, 0.8344], ["Ge", 0.9953, 0.5846, 0.8263], ["Al", 0.0094, 0.0204, 0.8989], ["O", 0.9623, 0.8561, 0.9104], ["O", 0.5627, 0.2542, 0.756], ["O", 0.1927, 0.4338, 0.8789], ["O", 0.0254, 0.5185, 0.6406], ["Al", 0.3483, 0.2134, 0.8871], ["O", 0.3935, 0.3536, 0.7375], ["O", 0.2905, 0.0074, 0.7241], ["O", 0.8227, 0.7049, 0.9606], ["O", 0.7977, 0.1384, 0.6337], ["Al", 0.5722, 0.0946, 0.8882], ["O", 0.4922, 0.5127, 0.7881], ["O", 0.9307, 0.3461, 0.6875], ["Al", 0.1347, 0.2709, 0.8618], ["Al", 0.6318, 0.1498, 0.7502], ["Al", 0.9009, 0.4557, 0.7116], ["O", 0.6124, 0.2558, 0.6415], ["Ge", 0.3702, 0.6601, 0.6802], ["O", 0.3314, 0.7954, 0.6897], ["O", 0.9612, 0.618, 0.6911], ["O", 0.6356, 0.8006, 0.9628], ["Al", 0.3342, 0.5607, 0.8568], ["Al", 0.1471, 0.1533, 0.9447], ["O", 0.5153, 0.8275, 0.8113], ["Al", 0.9754, 0.0695, 0.8263], ["O", 0.3083, 0.1886, 0.6373], ["Al", 0.8646, 0.1635, 0.7052], ["O", 0.9866, 0.7885, 0.7353], ["O", 0.1408, 0.0868, 0.7443], ["O", 0.9615, 0.3546, 0.9107], ["O", 0.4163, 0.0357, 0.674], ["Al", 0.9613, 0.0559, 0.747], ["O", 0.7955, 0.028, 0.8243], ["O", 0.1059, 0.5603, 0.8008], ["O", 0.5329, 0.7102, 0.6934], ["O", 0.4421, 0.1352, 0.8742], ["O", 0.2226, 0.5036, 0.6856], ["Al", 0.0067, 0.6607, 0.656], ["O", 0.9945, 0.0261, 0.6372], ["O", 0.0007, 0.2192, 0.7335], ["O", 0.7342, 0.7677, 0.8022], ["O", 0.1213, 0.2897, 0.961], ["O", 0.4881, 0.2696, 0.6999], ["O", 0.0013, 0.4849, 0.854], ["O", 0.6407, 0.055, 0.7799], ["O", 0.6036, 0.2792, 0.9621], ["O", 0.1134, 0.0279, 0.8239], ["Al", 0.8373, 0.0279, 0.6554], ["O", 0.8164, 0.1985, 0.96], ["O", 0.6834, 0.5851, 0.9094], ["Al", 0.4837, 0.3313, 0.9486], ["O", 0.1983, 0.4426, 0.7691], ["O", 0.1689, 0.8114, 0.6411], ["O", 0.8101, 0.9626, 0.7258], ["O", 0.2802, 0.2653, 0.7936], ["O", 0.0019, 0.0906, 0.8667], ["O", 0.0572, 0.9892, 0.9645], ["O", 0.3192, 0.2114, 0.9624], ["Al", 0.1427, 0.918, 0.7454], ["Ge", 0.1629, 0.6553, 0.9443], ["Al", 0.4976, 0.1393, 0.8367], ["O", 0.537, 0.9946, 0.9638], ["O", 0.3394, 0.7166, 0.9576], ["Al", 0.0731, 0.4125, 0.6639], ["O", 0.3146, 0.7653, 0.7623], ["O", 0.7958, 0.2501, 0.7324], ["O", 0.2375, 0.166, 0.6858], ["Al", 0.9608, 0.3259, 0.7536], ["O", 0.8346, 0.5215, 0.8098], ["O", 0.5266, 0.985, 0.7335], ["Al", 0.6946, 0.3981, 0.8295], ["O", 0.1992, 0.1266, 0.9092], ["O", 0.1342, 0.3202, 0.6411], ["O", 0.3545, 0.7036, 0.6424], ["O", 0.6993, 0.8107, 0.8614], ["Ge", 0.7141, 0.6904, 0.6557], ["O", 0.507, 0.3063, 0.8253], ["O", 0.5078, 0.9701, 0.6343], ["Al", 0.126, 0.1648, 0.6593], ["Al", 0.3404, 0.403, 0.7688], ["Al", 0.6559, 0.4125, 0.8982], ["Al", 0.3928, 0.3796, 0.825], ["Al", 0.3009, 0.1821, 0.7207], ["O", 0.0507, 0.5028, 0.9629], ["O", 0.6992, 0.659, 0.7405], ["O", 0.7129, 0.0603, 0.6811], ["Al", 0.6429, 0.1187, 0.6535], ["O", 0.8606, 0.6743, 0.6393], ["O", 0.9718, 0.1311, 0.6799], ["O", 0.4836, 0.5445, 0.8606], ["O", 0.3575, 0.9718, 0.8247], ["O", 0.6634, 0.252, 0.9099], ["Al", 0.1546, 0.0923, 0.7868], ["O", 0.1467, 0.6458, 0.9083], ["O", 0.9796, 0.1134, 0.926], ["Ge", 0.6742, 0.8429, 0.8264], ["O", 0.753, 0.4753, 0.7205], ["O", 0.9209, 0.2901, 0.7895], ["O", 0.6814, 0.2305, 0.825], ["Al", 0.0668, 0.4867, 0.888], ["Al", 0.1165, 0.401, 0.8064], ["Al", 0.649, 0.153, 0.9428], ["O", 0.5878, 0.9977, 0.916], ["Al", 0.572, 0.3696, 0.7305], ["Al", 0.4992, 0.8728, 0.7684], ["O", 0.7216, 0.8452, 0.6402]]}, "definitions": "The barrier for holes is the channel's valence edge less the insulator's, and that for electrons is the insulator's conduction edge less the channel's. By our own rule, the glass's valence edge passes over one filled level for every 20 anions, which in oxides usually puts it 0.2 to 0.7 eV under the highest, and with nitrogen can put it further. Its conduction edge passes over up to as many empty levels that are spread over fewer than ten atoms.", "run_times": ["r²SCAN and HSE06 on the channel's crystal (4 atoms): 11 s on 16 vCPUs (Intel Xeon).", "melt, quench and vibrations of the glass with PET-MAD, 6 runs (125 atoms): 2,701 to 3,593 s each on 4 vCPUs (AMD EPYC).", "r²SCAN relaxation of the glass in the DFT code, 6 runs (125 atoms): 142 to 636 s each on 16 vCPUs (AMD EPYC, Intel Xeon).", "levels of the glass in the DFT code, once with HSE06 and twice with dielectric-dependent PBE0, 6 runs (125 atoms): 190 to 408 s each on 16 vCPUs (AMD EPYC, Intel Xeon).", "melt and quench of the insulator on the channel with PET-MAD, 10 runs (307 atoms): 1,398 to 2,765 s each on 16 vCPUs (AMD EPYC).", "r²SCAN relaxation of the stack in the DFT code, 10 runs (397 atoms): 320 to 1,260 s each on 16 vCPUs (AMD EPYC, Intel Xeon)."]}